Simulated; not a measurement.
{"formula": "LaAu2In", "space_group": "P6_3/mmc", "property": "electric field gradients and quadrupole couplings", "method": {"name": "r²SCAN", "program": "dft", "known_error": "These runs use's own PAW data, which differ from the ground state's."}, "notes": ["The gradients are for atoms at rest. Vzz is the tensor's principal value of largest size. A coupling is the size of eQVzz/h, for the isotope's tabulated quadrupole moment Q (Stone, IAEA, INDC(NDS)-0833, 2021).", "Spin–orbit coupling is left out, which can move the gradients at and beside Au and In. In our tests it moved some heavy elements' by next to nothing, and Bi's in Bi₂Se₃ by over half."], "caution": "Some of these results are doubtful; see the notes after them.", "structure": {"cell": {"a": 4.853, "c": 9.353}, "sites": [["La", "2c", "1/3", "2/3", 0.25], ["Au", "4f", "1/3", "2/3", 0.5904], ["In", "2a", 0, 0, 0]], "relaxed_in": "r²SCAN", "starting_structure": "a calculated one from the Open Quantum Materials Database"}, "values": {"sites": {"La": {"Vzz_1e21_V_per_m2": -2.84, "asymmetry": 0.0, "isotope": "139La", "quadrupole_coupling_size_MHz": 14.2, "highest_NQR_line_MHz": 3.04}, "Au": {"Vzz_1e21_V_per_m2": 1.05, "asymmetry": 0.0, "Vzz_axis": "along c (along its bonds to Au and La)", "isotope": "197Au", "quadrupole_coupling_size_MHz": 13.9, "highest_NQR_line_MHz": 6.95}, "In": {"Vzz_1e21_V_per_m2": 11.5, "asymmetry": 0.0, "isotope": "115In", "quadrupole_coupling_size_MHz": 215, "highest_NQR_line_MHz": 35.8}}}, "ground_state": {"method": "r²SCAN", "program": "dft", "energy_above_hull_meV_per_atom": 12, "magnetic_order": "none"}, "notes_on_the_results": {"notes": ["By Löwdin's projections in the DFT code, Au's d orbitals hold 9.62 electrons, and dxy + dx²−y² − (dxz + dyz)/2 − dz² is −0.01, with z along the axis of Vzz. These counts move charge from anions to cations, so they compare only between sites with like neighbours, and to about 0.03 electron. A positive imbalance makes Vzz more positive, but uneven p orbitals, which aren't counted, often outweigh it.", "The gradient at Au is less sure than the known error says. Those of linear gold(I) were 11 to 38% too small, and those of square-planar gold(III) up to 1.9 mm/s off, most of all where the measured one is near zero.", "At La and In, a coarser mesh of k-points may change the gradient by up to a quarter, or by 0.04 × 10²¹ V/m² where it is small."]}, "run_times": {"this_property": ["r²SCAN single point with electric field gradients (8 atoms, 2,601 k-points): 38 s on 4 vCPUs (Intel Xeon).", "r²SCAN single point with electric field gradients on a coarser k-mesh as a check (8 atoms, 1,183 k-points): 62 s on 4 vCPUs (Intel Xeon).", "r²SCAN single point (8 atoms, 600 k-points): 41 s on 4 vCPUs (Intel Xeon).", "Together these used 9.4 vCPU-minutes."]}}